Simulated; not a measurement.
{"material": "H-WSTe (Te–W–S from the bottom) on WSe₂, parallel", "series": ["One layer on WSe₂, parallel, on a common lattice: the upper layer changes", "H-WSTe (Te–W–S from the bottom) on one layer, parallel, on a common lattice: the lower layer changes"], "method": "Plane-wave PAW DFT in VASP, with static nuclei and a dipole correction, for a free-standing stack. It's relaxed in r²SCAN+rVV10 at 380 eV and 12×12 k-points, and again in each of rev-vdW-DF2, optB86b-vdW and LDA, on that method's own lattice. The layers are strained to one lattice, at which their tensions cancel, so there is no moiré. HSE06-D3(BJ) gives single points on the r²SCAN+rVV10 structures, at 350 eV and 9×9 k-points. The RPA is a single point on PBEsol's orbitals at the r²SCAN+rVV10 structures, at 350 eV and 6×6 k-points in a cell 22 Å high, extrapolated from a response of up to 150 eV, without its long-wave term. Levels are generalised Kohn–Sham ones, on the mesh and the lines of symmetry, or for HSE06 on its mesh and at the main method's edges and valleys. Spin–orbit coupling is left out unless it's named, and starts with spin were tried in r²SCAN+rVV10. Each layer's type of structure is assumed, and it may never have been made in that form. The whole upper layer is shifted along the cell's long diagonal, and at each shift only its mean place in the plane is held. Each stacking keeps its symmetry, which in the hollows is threefold. Barriers and stresses are read from a Fourier series through those energies and slopes. Real bilayers switch by moving their walls, so the barrier gives no coercive field. The FFT grids are set by hand, so that compared runs share them, and VASP warns wherever one is under its accurate size.", "definitions": "In the eclipsed stacking the facing anions lie over each other, and the hollow ones are a third and two thirds of the cell's long diagonal from it. A stacking's letters are its planes' sites from the bottom, with capitals for the anions and a space between layers. Two layers are parallel if the sites run the same way from the first plane of each to its second. The binding energy is against the layers alone on the same lattice, per area of one interface, and a spacing is between the facing planes of atoms. The potential's step is the electrostatic potential in the vacuum above less that below, and so is positive where the dipole points up. An electron's vacuum level is that much higher below than above. The polarisation is the dipole per area, which is ε₀ times the step. The moved electrons are those that cross the middle of a gap as the layers are put together.", "known_errors": ["Against measurements, r²SCAN+rVV10's mean absolute error, as a share of their mean, is 16% for the steps of BN's and four dichalcogenides' parallel stacks of 2 to 6 layers (chiefly Wang et al., arXiv:2108.07659, and Cao et al., arXiv:2407.20303; 14 values, mostly too low; 18% in changes between like cases, with 13 of 16 the right way; mark met); 2.8% for a BN bilayer's steps up to 1.7 GPa (arXiv:2609.30491; 5 values, mostly too high; 13% in changes between like cases, with 10 of 10 the right way; mark met); 6% for the splittings at K between the layers of WSe₂ (2 values; 36% in changes between like cases, with 1 of 1 the right way; mark met); 7% for bilayers' shear modes (10 values, mostly too low; 29% in changes between like cases, with 4 of 4 the right way; mark met); 6% for their breathing modes (7 values, mostly too low; 48% in changes between like cases, with 5 of 5 the right way; mark met); 51% for a shear wall's width in WS₂ (Weston et al., arXiv:1911.12664, who don't define it; 1 value, too high; mark missed); 0.3% for hexagonal layers' lattice constants, against their bulk crystals' (11 values, mostly too high; 2.2% in changes between like cases, with 53 of 53 the right way; mark met); 1.6% for the distances between layers' middles, against their bulk crystals' (13 values, mostly too high; 3.4% in changes between like cases, with 67 of 67 the right way; mark met). The marks are our own, and were set beforehand.", "Barriers and binding energies weren't checked against measurements. In an early sample of these bilayers, the bridge's energy differs from the RPA's by 6% (40 cases, and 30% at worst) in r²SCAN+rVV10, and by 77% (40 cases, mostly above, and 124% at worst) in HSE06-D3(BJ). Neither the RPA nor HSE06-D3(BJ) has its own spacings, on which that energy depends steeply.", "The LDA has no long-range dispersion. Its binding energies in an early sample of bilayers differ from r²SCAN+rVV10's by 34% (144 cases, mostly below, and 50% at worst).", "In an early sample, Quantum ESPRESSO differs from VASP by 7% (47 cases, mostly below, and at worst −9.9 against +1.9 mV) in the step, and 11% (56 cases, mostly below, and 18% at worst) in the bridge's energy. Each such percentage is the sum of the differences' sizes over the sum of the values'. A later case can differ by more than the sample's worst.", "A Janus layer's own step differs between the codes through Quantum ESPRESSO's potentials, which were made for PBE. In one MoSSe layer its step is 11% under VASP's with PseudoDojo's and 5% over with SG15's, while harder potentials move VASP's by under 2%.", "Band edges and gaps weren't checked against measurements. These methods' gaps, HSE06's included, are usually under a free layer's quasiparticle gap."], "layers_from_the_bottom": [{"layer": "WSe₂", "structure": "trigonal prismatic (H)", "r²SCAN+rVV10": {"own_lattice_constant_A": 3.303, "strain_percent": 0.68, "size_of_its_own_step_V": 0.0}}, {"layer": "H-WSTe (Te–W–S from the bottom)", "structure": "trigonal prismatic (H)", "r²SCAN+rVV10": {"own_lattice_constant_A": 3.35, "strain_percent": -0.72, "size_of_its_own_step_V": 1.475}}], "symmetry": "The two hollow stackings aren't related by symmetry, so they can differ in energy, and their dipoles needn't be opposite.", "lattice_constant_A": {"r²SCAN+rVV10": 3.326, "rev-vdW-DF2": 3.322, "optB86b-vdW": 3.32, "LDA": 3.276}, "binding_energy_in_the_lower_hollow_meV_per_A2": {"r²SCAN+rVV10": 21.88, "LDA": 13.16}, "stackings": {"first hollow": {"sites": "AbA BcB", "spacing_A": {"r²SCAN+rVV10": 3.523, "rev-vdW-DF2": 3.414, "optB86b-vdW": 3.424, "LDA": 3.329}, "potential's_step_mV": {"r²SCAN+rVV10": -1412.4, "rev-vdW-DF2": -1336.1, "optB86b-vdW": -1342.0, "LDA": -1300.1, "HSE06-D3(BJ)": -1474.0}, "upward_force_left_on_the_upper_layer_eV_per_A_per_cell": {"HSE06-D3(BJ)": -0.182}, "electrons_moved_up_1e12_per_cm2": {"r²SCAN+rVV10": [-2.31]}, "shear_mode_of_rigid_layers_per_cm": {"r²SCAN+rVV10": 12.1, "optB86b-vdW": 13.0, "LDA": 14.1}, "breathing_mode_of_rigid_layers_per_cm": {"r²SCAN+rVV10": 23.9, "rev-vdW-DF2": 24.8, "optB86b-vdW": 24.5, "LDA": 24.4}, "gap_eV": {"r²SCAN+rVV10": 0.768, "rev-vdW-DF2": 0.861, "rev-vdW-DF2 with spin–orbit coupling": 0.743, "optB86b-vdW": 0.874, "LDA": 0.953, "HSE06": 1.108}, "valence_and_conduction_edges_against_the_vacuum_above_eV": {"r²SCAN+rVV10": [-5.954, -5.186], "rev-vdW-DF2": [-6.01, -5.15], "rev-vdW-DF2 with spin–orbit coupling": [-5.948, -5.205], "optB86b-vdW": [-5.968, -5.094], "LDA": [-6.038, -5.086], "HSE06": [-6.17, -5.061]}, "their_places": {"r²SCAN+rVV10": ["Γ, with 2% and 98% on the layers from the bottom", "K, with 100% and 0% on the layers from the bottom"], "rev-vdW-DF2 with spin–orbit coupling": ["0.06 of the way from Γ to K, with 3% and 97% on the layers from the bottom", "0.56 of the way from Γ to K, with 84% and 16% on the layers from the bottom"], "HSE06": ["Γ, with 2% and 98% on the layers from the bottom", "K, with 100% and 0% on the layers from the bottom"]}}, "second hollow": {"sites": "AbA CaC", "energy_over_the_first_hollow_meV_per_cell": {"r²SCAN+rVV10": -6.71, "LDA": -9.82, "HSE06-D3(BJ)": -14.51, "RPA@PBEsol": -9.38}, "spacing_A": {"r²SCAN+rVV10": 3.474, "rev-vdW-DF2": 3.356, "optB86b-vdW": 3.367, "LDA": 3.252}, "potential's_step_mV": {"r²SCAN+rVV10": -1345.7, "rev-vdW-DF2": -1260.8, "optB86b-vdW": -1270.9, "LDA": -1208.2, "HSE06-D3(BJ)": -1410.5}, "upward_force_left_on_the_upper_layer_eV_per_A_per_cell": {"HSE06-D3(BJ)": -0.189}, "electrons_moved_up_1e12_per_cm2": {"r²SCAN+rVV10": [-4.24]}, "shear_mode_of_rigid_layers_per_cm": {"r²SCAN+rVV10": 13.9, "optB86b-vdW": 15.1, "LDA": 17.0}, "breathing_mode_of_rigid_layers_per_cm": {"r²SCAN+rVV10": 24.0, "rev-vdW-DF2": 25.1, "optB86b-vdW": 24.7, "LDA": 25.1}, "gap_eV": {"r²SCAN+rVV10": 0.822, "rev-vdW-DF2": 0.92, "rev-vdW-DF2 with spin–orbit coupling": 0.805, "optB86b-vdW": 0.93, "LDA": 1.053, "HSE06": 1.158}, "valence_and_conduction_edges_against_the_vacuum_above_eV": {"r²SCAN+rVV10": [-5.946, -5.124], "rev-vdW-DF2": [-6.0, -5.08], "rev-vdW-DF2 with spin–orbit coupling": [-5.938, -5.133], "optB86b-vdW": [-5.958, -5.028], "LDA": [-6.022, -4.969], "HSE06": [-6.161, -5.003]}, "their_places": {"r²SCAN+rVV10": ["Γ, with 2% and 98% on the layers from the bottom", "K, with 100% and 0% on the layers from the bottom"], "rev-vdW-DF2 with spin–orbit coupling": ["0.06 of the way from Γ to K, with 3% and 97% on the layers from the bottom", "K, with 100% and 0% on the layers from the bottom"], "HSE06": ["Γ, with 3% and 97% on the layers from the bottom", "K, with 100% and 0% on the layers from the bottom"]}}, "bridge": {"sites": "midway between the hollows", "energy_over_the_first_hollow_meV_per_cell": {"r²SCAN+rVV10": 9.96, "LDA": 12.53, "HSE06-D3(BJ)": 21.81, "RPA@PBEsol": 9.07}, "spacing_A": {"r²SCAN+rVV10": 3.597, "LDA": 3.429}, "potential's_step_mV": {"r²SCAN+rVV10": -1384.2, "LDA": -1263.6, "HSE06-D3(BJ)": -1448.0}, "upward_force_left_on_the_upper_layer_eV_per_A_per_cell": {"HSE06-D3(BJ)": -0.172}}, "eclipsed": {"sites": "AbA AbA", "energy_over_the_first_hollow_meV_per_cell": {"r²SCAN+rVV10": 62.03, "LDA": 60.98, "HSE06-D3(BJ)": 131.94}, "spacing_A": {"r²SCAN+rVV10": 4.047, "rev-vdW-DF2": 3.962, "optB86b-vdW": 3.967, "LDA": 3.987}, "potential's_step_mV": {"r²SCAN+rVV10": -1405.0, "rev-vdW-DF2": -1328.6, "optB86b-vdW": -1337.3, "LDA": -1301.5, "HSE06-D3(BJ)": -1470.0}, "upward_force_left_on_the_upper_layer_eV_per_A_per_cell": {"HSE06-D3(BJ)": -0.138}}}, "sliding_between_the_hollows": {"change_in_the_step_from_the_first_to_the_second_mV": {"r²SCAN+rVV10": 66.7, "rev-vdW-DF2": 75.3, "optB86b-vdW": 71.1, "LDA": 91.9, "HSE06-D3(BJ)": 63.5}, "half_the_change_in_polarisation_pC_per_m": {"r²SCAN+rVV10": 0.295, "rev-vdW-DF2": 0.333, "optB86b-vdW": 0.315, "LDA": 0.407, "HSE06-D3(BJ)": 0.281}, "methods_agree_on_that_change's_sign": "yes", "methods_agree_on_the_lower_hollow": "yes", "barrier_from_the_lower_hollow_meV_per_cell": {"r²SCAN+rVV10": 16.83, "LDA": 22.54}, "barrier_from_the_lower_hollow_meV_per_A2": {"r²SCAN+rVV10": 1.757, "LDA": 2.426}, "barrier_from_the_higher_hollow_meV_per_cell": {"r²SCAN+rVV10": 10.12, "LDA": 12.72}, "largest_shear_stress_out_of_the_lower_hollow_MPa": {"r²SCAN+rVV10": 433.0, "LDA": 620.0}}, "r²SCAN+rVV10_along_the_long_diagonal": {"shift_from_the_eclipsed_stacking_A": [0.0, 0.96, 1.92, 2.4, 2.88, 3.36, 3.84, 4.8], "energy_meV_per_cell": [62.03, 37.06, 0.0, 6.27, 9.96, 2.07, -6.71, 36.11], "spacing_A": [4.047, 3.819, 3.523, 3.569, 3.597, 3.537, 3.474, 3.81], "potential's_step_mV": [-1405.0, -1399.2, -1412.4, -1403.5, -1384.2, -1360.6, -1345.7, -1387.9]}, "second_code": {"method": "rev-vdW-DF2 in Quantum ESPRESSO, with PseudoDojo's norm-conserving potentials at 90 Ry, on VASP's structures", "bridge's_energy_over_the_first_hollow_meV_per_cell": {"Quantum ESPRESSO": 9.57}, "first_hollow's_step_mV": {"VASP": -1336.1, "Quantum ESPRESSO": -1294.8}}, "r²SCAN+rVV10_structure_in_the_second_hollow": {"cell_A": [[2.8802, -1.6629, 0.0], [2.8802, 1.6629, 0.0], [0.0, 0.0, 24.0]], "fractional_positions": {"Se": "0.0000 0.0000 0.2878; 0.0000 0.0000 0.4261", "W": "0.3333 0.3333 0.3569; 0.0000 0.0000 0.6503", "Te": "0.6667 0.6667 0.5708", "S": "0.6667 0.6667 0.7122"}}, "run_times": ["rev-vdW-DF2 single point in Quantum ESPRESSO, 3 runs (6 atoms): 357 to 385 s each on 16 vCPUs (AMD EPYC)."]}